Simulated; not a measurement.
{"property": "binding energies and charge levels of a defect pair", "host": "wurtzite AlN", "formula": "AlN", "space_group": "P6_3mc", "defect": "Sc on a site of Al next to Si on a site of Al", "symbol": "Sc_Al–Si_Al", "method": "The defects' values and the gaps are calculated by DFT, and not measured. The main ones are the hybrid HSE06's, with PBE0's and r²SCAN's beside them where those were obtained. The program is the DFT code, a plane-wave PAW code, at 420 eV, with one mean-value k-point in each supercell. In every functional the cell is held at r²SCAN's lattice, and the host's sites and the distances between them are r²SCAN's. At each charge r²SCAN relaxed many starts in the small cell (sites, bonds made or broken, spins and random moves), and the best of those in the main cell. HSE06 then relaxed the best few at the charges that might be stable, with further starts where a carrier might settle on one atom. PBE0, whose gap is wider, relaxed HSE06's lowest states again. Charged cells have Kumagai and Oba's correction (Phys. Rev. B 89, 195205), by our own code, with the static permittivity. Band edges are the perfect crystal's in the same functional, a hybrid's from a coarse mesh plus r²SCAN's change to a fine one, and they aren't shifted to the measured gap. As a check of the size, r²SCAN's lowest structures were relaxed again in the large cell. There is no spin–orbit coupling, dispersion term or vibrational energy. Each run's spin is collinear and fixed. Open shells with no net spin were tried only on dangling bonds in a covalent crystal, or where some moments had turned over by themselves. Holes on separate anions were mostly tried only with parallel spins, so their net spin is undecided.", "known_error": "Against 60 measured levels of pairs, most of them in Si and none a deep one in an oxide, this method's HSE06 missed by 0.09 eV on average and by at most 0.42, so close levels or spins may be in the wrong order, and 14 of the 60 came out metastable or at or beyond a band's edge. Against 18 measured binding energies HSE06 missed by 0.21 eV on average and by at most 0.74, nearly always binding too strongly. Other functionals' values weren't checked against measurements. Levels in wide-gap oxides and nitrides are probably less sure, since they move with the share of exact exchange. The large cell moved about 95% of r²SCAN's levels and bindings by 0.09 eV or less, though it tends to move a layered host's further. Searching 61 defects again, with three times the random moves, found a lower state in HSE06 for 5 of them, by 0.2 to 0.5 eV, and at 7 of 183 stable charges.", "definitions": "The two parts are nearest neighbours of their kinds of site, and an interstitial lies beside its partner or on an atom beside it. A binding energy is the separate parts' energy less the pair's, so it's positive where they attract. At a fixed charge the parts share it in the cheapest way that their counted states allow, which may leave a hole (h⁺) or an electron (e⁻) to the crystal. At a given Fermi level each has its own stable charge, and electrons come and go at that level. A neutral defect is the lowest of its neutral state and its charged ones with their carriers given to the crystal, at the band's edge or self-trapped. Each charge has the lowest sites, shape and spin that were found for it, so a level may join states on unlike sites. Levels are thermodynamic. Stable charges, structures and unlabelled values are HSE06's. A level at or just beyond an edge is of a localised state, and may lie inside the real gap, above all where HSE06's is too narrow. Another functional's values are for the same charges, from its own valence band, and may lie outside its own gap. They're left out where no such state was obtained in it, or its lowest isn't counted. A state isn't counted if a carrier has over 30% of its weight spread on the far half of the atoms, so shallow, hydrogen-like levels are missing, and such a donor or acceptor shows as charged across the gap. Nor is one in which the host breaks down at an extreme charge, by joining its anions with more holes than the parts bring or by further atoms leaving their sites, though most that have a milder charge's shape do count, as do most pairs with v_O at +2. Such states weren't searched in full. A state's energy is its cell's less the perfect cell's, with its electrons exchanged at the valence band's top and no reservoir for its atoms. Its nearest atoms are in Å from its middle. An atom's moment is the spin in its share of the cell, which can be a neighbour's dangling bond's. A small v is a vacancy.", "notes_with_values_in_HSE06_unless_they_name_another_method": [], "band_gap_eV": {"HSE06": 5.6, "PBE0": 6.32, "r2SCAN": 4.88}, "binding_energies": {"at_fixed_charge": [{"reaction": "Sc_Al(0) + Si_Al(+1) → Sc_Al–Si_Al(+1)", "binding_eV": {"HSE06": 0.09, "PBE0": 0.09, "r2SCAN": 0.1, "r2SCAN_in_the_large_cell": 0.08}}, {"reaction": "Sc_Al(0) + Si_Al(+1) + e⁻ → Sc_Al–Si_Al(0)", "binding_eV": {"HSE06": 0.57}}, {"reaction": "Sc_Al(0) + Si_Al(-1) → Sc_Al–Si_Al(-1)", "binding_eV": {"HSE06": 0.73, "PBE0": 0.73, "r2SCAN": 0.73, "r2SCAN_in_the_large_cell": 0.74}}], "by_fermi_level_in_HSE06": [{"fermi_level": "the valence band's top", "reaction": "Sc_Al(0) + Si_Al(+1) → Sc_Al–Si_Al(+1)", "binding_eV": {"HSE06": 0.09}}, {"fermi_level": "mid-gap", "reaction": "Sc_Al(0) + Si_Al(+1) → Sc_Al–Si_Al(+1)", "binding_eV": {"HSE06": 0.09}}, {"fermi_level": "the conduction band's bottom", "reaction": "Sc_Al(0) + Si_Al(-1) → Sc_Al–Si_Al(-1)", "binding_eV": {"HSE06": 0.73}}], "between_neutral_defects_in_HSE06": {"binding_eV": {"HSE06": 0.57}, "with_their_carriers_in_the_crystal": ["Si_Al(+1)"]}, "further_apart_in_r2SCAN": {"charge": 1, "about": "Some pairings beyond nearest neighbours, on the nearest pair's kinds of site, each relaxed once at its spin, with no search. A negative energy means that it's bound more strongly.", "pairings": [{"sites_apart_Å": 4.37, "energy_above_the_nearest_pair_eV": {"r2SCAN": 0.1}}]}}, "stable_charges_in_HSE06": [1, 0, -1], "charge_transition_levels": [{"transition": "(+1/0)", "above_valence_band_eV": {"HSE06": 5.12, "PBE0": 5.5, "r2SCAN": 4.5, "r2SCAN_in_the_large_cell": 4.48}, "below_conduction_band_in_HSE06_eV": 0.47}, {"transition": "(0/-1)", "above_valence_band_eV": {"HSE06": 5.32, "PBE0": 5.7, "r2SCAN": 4.77, "r2SCAN_in_the_large_cell": 4.75}, "below_conduction_band_in_HSE06_eV": 0.28}], "parts_alone": {"Sc_Al": {"stable_charges_in_HSE06": [0], "charge_transition_levels": [], "levels_at_or_just_beyond_an_edge_in_HSE06": [{"transition": "(0/-1)", "above_valence_band_eV": {"HSE06": 5.73, "PBE0": 6.12, "r2SCAN": 5.12, "r2SCAN_in_the_large_cell": 5.1}, "below_conduction_band_in_HSE06_eV": -0.14, "below_conduction_band_in_PBE0_eV": 0.21}]}, "Si_Al": {"stable_charges_in_HSE06": [1, -1], "charge_transition_levels": [{"transition": "(+1/-1)", "above_valence_band_eV": {"HSE06": 5.54, "PBE0": 5.92, "r2SCAN": 4.95, "r2SCAN_in_the_large_cell": 4.95}, "below_conduction_band_in_HSE06_eV": 0.06}], "levels_of_metastable_charges_between": [{"transition": "(0/-1)", "above_valence_band_eV": {"HSE06": 5.4, "PBE0": 5.77, "r2SCAN": 4.88, "r2SCAN_in_the_large_cell": 4.88}, "below_conduction_band_in_HSE06_eV": 0.2}]}}, "states": [{"method": "HSE06", "charge": 1, "stable_for_fermi_levels_eV": [0.0, 5.12], "net_spin_μB": 0, "structure": "One Sc lies on a 4-fold site of Al, with 4 N at 2.02 to 2.09 Å. One Si lies on a 4-fold site of Al, with 4 N at 1.75 to 1.78 Å. Those two atoms are 3.16 Å apart.", "energy_eV": {"HSE06": -1698.685}, "of_which_Kumagai_Oba_correction_eV": 0.294, "nearest_atoms": ["Sc 1.58 0.01 -0.04", "Si -1.58 -0.01 0.04", "N -0.22 -0.91 -0.57", "N -3.03 -0.83 -0.52", "N -1.54 1.68 -0.52", "N -1.54 0.00 1.82", "N 1.58 1.95 -0.60", "N 3.27 -0.97 -0.60", "N 1.57 0.01 2.02"], "next_state_found": {"method": "HSE06", "higher_by_eV": {"HSE06": 0.06}, "net_spin_μB": 0, "structure": "One Sc lies on a 4-fold site of Al, with 4 N at 2.02 to 2.08 Å. One Si lies on a 4-fold site of Al, with 4 N at 1.75 to 1.79 Å. Those two atoms are 3.07 Å apart."}}, {"method": "HSE06", "charge": 0, "stable_for_fermi_levels_eV": [5.12, 5.32], "net_spin_μB": 1, "structure": "One Sc lies on a 4-fold site of Al, with 4 N at 2.04 to 2.13 Å. One Si lies on a 4-fold site of Al, with 4 N at 1.71 to 1.79 Å. Those two atoms are 3.18 Å apart. Its largest moments, in μB, are 0.36 on Sc.", "energy_eV": {"HSE06": -1693.561}, "of_which_Kumagai_Oba_correction_eV": 0, "nearest_atoms": ["Sc -1.59 -0.06 -0.01", "Si 1.59 0.06 0.01", "N 0.28 -0.83 -0.64", "N 3.05 -0.77 -0.53", "N 1.55 1.76 -0.54", "N 1.54 0.06 1.80", "N -3.33 -0.90 -0.66", "N -1.58 0.08 2.08", "N -1.57 1.99 -0.60"], "next_state_found": {"method": "HSE06", "higher_by_eV": {"HSE06": 0.07}, "net_spin_μB": 1, "structure": "One Sc lies on a 4-fold site of Al, with 4 N at 2.03 to 2.14 Å. One Si lies on a 4-fold site of Al, with 4 N at 1.72 to 1.80 Å. Those two atoms are 3.09 Å apart. Its largest moments, in μB, are 0.38 on Sc."}}, {"method": "HSE06", "charge": -1, "stable_for_fermi_levels_eV": [5.32, 5.6], "net_spin_μB": 0, "structure": "One Si lies 0.51 Å from a 4-fold site of Al, with 3 N at 1.78 to 1.83 Å, 1 Al at 2.56 Å and 1 Sc at 2.59 Å. One Sc lies on a 4-fold site of Al, with 4 N at 2.04 to 2.15 Å and 1 Si at 2.59 Å. Those two atoms are 2.59 Å apart.", "energy_eV": {"HSE06": -1688.242}, "of_which_Kumagai_Oba_correction_eV": 0.107, "nearest_atoms": ["Si -0.58 1.16 0.08", "Sc 0.58 -1.16 -0.08", "N -1.23 -0.27 -0.77", "N 0.48 2.39 -0.71", "N -1.01 1.43 1.83", "N 2.32 -0.36 -0.76", "N 0.57 -1.32 2.02", "N 0.55 -3.22 -0.69", "N -2.51 2.29 -0.60", "Al 1.98 1.33 -0.01"], "next_state_found": {"method": "HSE06", "higher_by_eV": {"HSE06": 0.34}, "net_spin_μB": 0, "structure": "One Si lies on a 4-fold site of Al, with 3 N at 1.83 to 1.86 Å. One Sc lies on a 4-fold site of Al, with 4 N at 1.98 to 2.19 Å. Those two atoms are 2.77 Å apart. Of the host's other atoms, these have drawn together: Al–N from 3.08 to 1.95 Å."}}, {"method": "HSE06", "charge": -2, "stable_for_fermi_levels_eV": null, "net_spin_μB": 1, "structure": "One Si lies 0.63 Å from a 4-fold site of Al, with 3 N at 1.77 to 1.84 Å, 1 Al at 2.46 Å and 1 Sc at 2.49 Å. One Sc lies on a 4-fold site of Al, with 5 N at 2.04 to 2.89 Å and 1 Si at 2.49 Å. Those two atoms are 2.49 Å apart. Its largest moments, in μB, are 0.28 on Sc.", "energy_eV": {"HSE06": -1682.076}, "of_which_Kumagai_Oba_correction_eV": 0.597}, {"method": "HSE06", "charge": -3, "stable_for_fermi_levels_eV": null, "net_spin_μB": 0, "structure": "One Sc lies on a 4-fold site of Al, with 4 N at 2.00 to 2.28 Å and 1 Si at 2.46 Å. One Si lies 0.46 Å from a 4-fold site of Al, with 2 N at 1.86 to 1.91 Å, 1 Sc at 2.46 Å and 1 Al at 2.63 Å. Those two atoms are 2.46 Å apart. Of the host's other atoms, these have drawn together: N–Al from 3.08 to 1.94 Å.", "energy_eV": {"HSE06": -1676.152}, "of_which_Kumagai_Oba_correction_eV": 1.442}], "search": {"charges_tried": [-3, -2, -1, 0, 1, 2, 3], "r2SCAN_relaxations_in_the_small_cell": 394, "r2SCAN_relaxations_in_the_main_cell": 44, "HSE06_relaxations": 16}, "host_crystal": {"lattice": "relaxed in r²SCAN", "primitive_cell_Å": ["3.1066 0.0000 0.0000", "-1.5533 2.6904 0.0000", "0.0000 0.0000 4.9785"], "atoms_Å": ["Al 0.0000 1.7936 0.0010", "Al 1.5533 0.8968 2.4902", "N 0.0000 1.7936 1.9008", "N 1.5533 0.8968 4.3900"], "static_permittivity_in_r2SCAN_xx_yy_zz": [7.7, 7.7, 9.1], "supercells": {"small": {"atoms": 72, "nearest_image_Å": 9.6}, "main": {"atoms": 160, "nearest_image_Å": 12.4, "matrix": [[-4, 0, 0], [1, -2, 2], [2, 5, 0]], "k_point": [0.188, 0.145, 0.25]}, "large": {"atoms": 320, "nearest_image_Å": 15.9}}}, "run_times": ["search of many r²SCAN relaxations, four at a time, in the small cell, 10 runs (72 atoms): 426 to 954 s each on 16 vCPUs (AMD EPYC).", "r²SCAN relaxation, in the main cell, 48 runs: 26 to 217 s each on 8 vCPUs (AMD EPYC, Intel Xeon).", "HSE06 band edges, in the primitive cell (4 atoms): 8 s on 32 vCPUs (AMD EPYC).", "r²SCAN band edges, in the primitive cell, 2 runs (4 atoms): 6 to 10 s each on 32 vCPUs (AMD EPYC).", "HSE06 relaxation, in the main cell, 17 runs: 5 to 10 s each on one H100.", "r²SCAN relaxation, in the large cell: 29 s on 32 vCPUs (AMD EPYC).", "r²SCAN relaxation, in the large cell, 3 runs: 4 to 7 s each on one H100.", "PBE0 relaxation, in the main cell, 4 runs: 4 to 6 s each on one H100.", "PBE0 band edges, in the primitive cell (4 atoms): 9 s on 32 vCPUs (AMD EPYC)."]}